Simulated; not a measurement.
{"title": "HF breaking the Si–Ge dimer bond of (*Ge)(*GeF)(*Si)SiF, on Si₀.₅Ge₀.₅(100)-(2×1), with one F on each dimer atom, at site 2", "sort": "cleavage of a dimer bond", "process": "chemical etching, by neutral molecules or atoms in a vacuum, with no ions, light or solvent", "equation": "(*Ge)(*GeF)(*Si)SiF + HF(g) → (*Ge)(*Si)SiF₂ + *GeHF", "notation": "A star marks an atom that is bound to the rest of the solid, a dot a dangling bond, and (g) one molecule or atom in the gas.", "surface": "Si₀.₅Ge₀.₅(100)-(2×1), with one F on each dimer atom. It was made from the H-ended face, with F in place of each H.", "molecules": ["HF, hydrogen fluoride"], "series": [{"series": "A molecule breaks one of a surface atom's bonds (the proton's relay: none; the surface: Si₀.₅Ge₀.₅(100)-(2×1), with one F on each dimer atom; the site: 2; the bond: to *GeF (a dimer bond); the atom's end groups: F; the atom's bonds to the solid: 3)", "what_changes": "the etchant", "here": "HF"}, {"series": "A molecule breaks one of a surface atom's bonds (the etchant: HF; the proton's relay: none; the surface: Si₀.₅Ge₀.₅(100)-(2×1), with one F on each dimer atom; the site: 2; the atom's end groups: F; the atom's bonds to the solid: 3; the kind of bond: one to the solid)", "what_changes": "the bond", "here": "to *GeF (a dimer bond)"}, {"series": "A molecule breaks one of a surface atom's bonds (the etchant: HF; the proton's relay: none; the atom's end groups: F; the atom's bonds to the solid: 3; the kind of bond: one to the solid)", "what_changes": "the surface and its site, and where an atom has unlike bonds the one that breaks", "here": "Si₀.₅Ge₀.₅(100)-(2×1), with one F on each dimer atom; site 2; (*Ge)(*GeF)(*Si)SiF; bond to *GeF (a dimer bond)"}, {"series": "A molecule breaks one of a surface atom's bonds (the etchant: HF; the proton's relay: none; the surface: Si₀.₅Ge₀.₅(100)-(2×1), with one F on each dimer atom; the site: 2; the atom's end groups at first: F; the kind of bond: one to the solid; the earlier steps' gas: F₂)", "what_changes": "the number of earlier steps on that atom, and where an atom has unlike bonds the one that breaks", "here": "0, (*Ge)(*GeF)(*Si)SiF, bond to *GeF (a dimer bond)"}, {"series": "A molecule breaks one of a surface atom's bonds (the etchant: HX; the proton's relay: none; the surface: Si₀.₅Ge₀.₅(100)-(2×1), with one X on each dimer atom; the site: atom 49, (*Ge)(*GeX)(*Si)SiX; the bond: to *GeX (a dimer bond); the atom's end groups: X; the atom's bonds to the solid: 3)", "what_changes": "the halogen X", "here": "F"}], "method": {"slab": "The slab was cut from the bulk crystal, with 7 atomic layers and an H-capped back. The lowest 2 layers and their H are held. For this record DFT relaxed all but the 32 held atoms of the slab's 80 (Ge₂₈Si₂₈H₁₆F₈), in a periodic cell of 11.07 by 11.07 Å at 90° (1.22 nm²) that is 25 Å high.", "dft": "Plane-wave PAW DFT, with a cutoff of 570 eV (around which the plane waves fade out), a 2×2 mesh of k-points shifted from Γ by 0.5 and 0.5 of a step, Gaussian smearing of 0.01 eV and a dipole correction. Each gas is one molecule in a box, at the same cutoff. Structures were converged on r²SCAN+rVV10's own forces, to 0.03 eV/Å unless a doubt says otherwise, by our optimiser, in which a learned potential only chooses the next point. Each energy is then a single point with a search for lower electronic states, magnetic ones included. The values in HSE06-D3(BJ), rev-vdW-DF2, RPBE and ωB97M-V are such single points on r²SCAN+rVV10's structures, and not those methods' own minima or saddles. RPBE has no dispersion term, so can put a state that dispersion binds, as it does a large adsorbed molecule, far too high.", "search": "Paths were searched with the potential PET-MAD (PET-MAD-S 1.6, learned from r²SCAN without spin), with D3(BJ) added. From 1 choice of reacting atoms it relaxed 98 poses with the bonds half made, tried to climb from 5 of them to saddles, and drove the bonds from 10 other starts, and found 4 paths, repeats included. One of the lowest paths was then tried in DFT. Each saddle has a negative curvature in DFT, and was followed down on both sides. A lower path, or another reaction altogether, may exist. Any barrier between the gas and the path's start wasn't searched for in DFT. Beside those counts, a second search from 23 new starts, with another learned potential, offered DFT no further path. The lowest product was also sought by a second search, from new starts. DFT also relaxed an adsorbed form that an earlier search had met on this surface, for this step or another. That gave the adsorbed complex. ", "zero_point_terms": "They are harmonic, from the vibrations of 10 atoms at and around the reacting bonds, with all the others held.", "warnings": "The optimiser's points go through the program's interface for dynamics, which can warn of a trajectory's energy whenever the search jumps to an unrelated structure. A real change of electronic state at a given structure shows against its single point, and is then listed as a doubt."}, "known_errors": ["Where 17 saddles from the same search were set against experiments, mostly for small molecules on silicon and metals, r²SCAN+rVV10's energy from the gas was off by 0.38 eV on average (70% of their mean size), and too low in 16. Against seven measured activation energies of eliminations from silanes, halodisilanes and germanes in the gas, r²SCAN+rVV10 with zero-point terms was off by 0.18 eV on average (8%), and missed our mark on the changes between like reactions (0.28 eV off, or about 100% of their mean size). On those molecules ωB97M-V (7%) and CCSD(T) (5%) met our marks. The highest step of one atom's removal didn't predict the measured activation energies of eight whole etches of Si and SiO₂, and missed our mark. Three of those, all by halogens or their atoms, had a stage for which no path to a stable product was found, and the other five were off by 0.8 eV on average (about 80%).", "In a random 44 steps with a whole barrier, a harder search from another seed moved that by a mean 0.04 eV (3%), and lowered no highest saddle by over 0.05 eV, but in two it found only a barrier 0.3 or 0.5 eV (5 or 48%) higher. Of eight with a partial or stray path, it lowered one by 1.05 eV (75% of those barriers' mean). Of 11 with no barrier, it gave a saddle in one. ", "Energies are electronic ones, extrapolated to no smearing, with no zero-point, thermal or entropy terms and no spin–orbit coupling. They hold for this slab and coverage, and the slab's size wasn't varied for this case."], "doubts": ["The alloy is one random arrangement, with each layer half Ge and every dimer Si–Ge, whereas Ge gathers at a real face."], "reacting_bonds": {"mechanism_searched": "The reacting Si atom gains F, and the Ge atom from which it parts gains H.", "site_and_mechanism": "directly", "bonds_to_form": ["Si49–F81", "Ge52–H82"], "bonds_to_break": ["F81–H82", "Si49–Ge52"]}, "outcome": "Two saddles were found on the path. On the way other bonds change, and later change back (in intermediate 1, F76–H82 formed; in intermediate 2, Ge52–F76 parted). A proton is held on the way by the surface's own F, so the surface helps this path as a base or a relay would. The Si–Ge bond parts before saddle 2, as the proton makes a new HF with a Ge atom's F. That saddle, which sets the barrier, is this HF's splitting on Ge. In intermediate 2 that HF is whole and only hydrogen-bonded, so it can leave instead, having moved an F from Ge to Si. ", "values": [{"quantity": "barrier, with further reactions", "definition": "The energy of saddle 2 less that of intermediate 2. It's the path's largest rise from a minimum to a later saddle. The barrier counts from intermediate 2, in which other bonds have already changed, and so is that of the way on from there. It isn't that of the equation as written, since other bonds have changed too (in intermediate 2, F76–H82 formed, and Ge52–F76 parted).", "eV": {"r²SCAN+rVV10": 1.14, "HSE06-D3(BJ)": 1.41, "rev-vdW-DF2": 1.23, "RPBE": 1.29, "ωB97M-V": 1.41}, "agreement": "The slab's 4 methods with dispersion span 0.27 eV, or 24% of r²SCAN+rVV10's value.", "zero_point_term_to_add_eV": {"r²SCAN+rVV10": -0.15}}, {"quantity": "saddle's energy from the gas", "definition": "The energy of saddle 2 less that of the reactants apart. It's negative where the saddle lies below the gas's level.", "eV": {"r²SCAN+rVV10": 0.38, "HSE06-D3(BJ)": 0.72, "rev-vdW-DF2": 0.35, "RPBE": 0.96, "ωB97M-V": 0.47}, "agreement": "The slab's 4 methods with dispersion agree on the sign, and span 0.37 eV, or 97% of r²SCAN+rVV10's value. RPBE, without dispersion, has the same sign as r²SCAN+rVV10.", "zero_point_term_to_add_eV": {"r²SCAN+rVV10": -0.07}}, {"quantity": "reverse barrier", "definition": "The energy of saddle 2 less that of the path's end. It's the largest such rise on the way back from the path's end.", "eV": {"r²SCAN+rVV10": 2.16, "HSE06-D3(BJ)": 2.23, "rev-vdW-DF2": 1.89, "RPBE": 1.93, "ωB97M-V": 2.33}, "agreement": "The slab's 4 methods with dispersion span 0.44 eV, or 20% of r²SCAN+rVV10's value.", "zero_point_term_to_add_eV": {"r²SCAN+rVV10": -0.1}}, {"quantity": "adsorption energy", "definition": "The energy of the adsorbed complex less that of the reactants apart. It's negative where the gas binds, before it reacts. Only places near the reacting sites were searched.", "eV": {"r²SCAN+rVV10": -0.58, "HSE06-D3(BJ)": -0.47, "rev-vdW-DF2": -0.49, "RPBE": -0.12, "ωB97M-V": -0.57}, "agreement": "The slab's 4 methods with dispersion agree on the sign, and span 0.11 eV, or 19% of r²SCAN+rVV10's value. RPBE, without dispersion, has the same sign as r²SCAN+rVV10.", "zero_point_term_to_add_eV": {"r²SCAN+rVV10": 0.08}}, {"quantity": "reaction energy", "definition": "The energy of the path's end less that of the reactants apart. It's negative where the step releases energy. The product is the minimum in which this path ends, and may not be the lowest.", "eV": {"r²SCAN+rVV10": -1.78, "HSE06-D3(BJ)": -1.51, "rev-vdW-DF2": -1.53, "RPBE": -0.96, "ωB97M-V": -1.86}, "agreement": "The slab's 4 methods with dispersion agree on the sign, and span 0.35 eV, or 20% of r²SCAN+rVV10's value. RPBE, without dispersion, has the same sign as r²SCAN+rVV10.", "zero_point_term_to_add_eV": {"r²SCAN+rVV10": 0.03}}], "rate_constants": {"about": "log₁₀ of rates in s⁻¹ over one saddle at one site, by harmonic transition-state theory. Each takes its method's energies, and r²SCAN+rVV10's quantum vibrations of the atoms that the zero-point terms cover, with those under 50 cm⁻¹ raised to that. The spread is that of the methods with dispersion. It isn't the whole error, since tunnelling, other paths, anharmonic motion and the other atoms' entropy are left out. None is given where a barrier is too low for the theory, or from a molecule that the method binds by under 3kT. They haven't been checked against measurements, and aren't rates of growth or etching.", "tables": [{"of": "Backwards from the path's end over saddle 2.", "rates": [{"celsius": 25, "log10_per_second": {"r²SCAN+rVV10": -21.9, "HSE06-D3(BJ)": -23.0, "rev-vdW-DF2": -17.2, "RPBE": -17.9, "ωB97M-V": -24.8}, "spread_in_decades": 7.6}, {"celsius": 250, "log10_per_second": {"r²SCAN+rVV10": -6.6, "HSE06-D3(BJ)": -7.3, "rev-vdW-DF2": -4.0, "RPBE": -4.4, "ωB97M-V": -8.3}, "spread_in_decades": 4.3}, {"celsius": 600, "log10_per_second": {"r²SCAN+rVV10": 1.6, "HSE06-D3(BJ)": 1.2, "rev-vdW-DF2": 3.2, "RPBE": 2.9, "ωB97M-V": 0.6}, "spread_in_decades": 2.6}]}]}, "notes": ["Where two minima follow each other on the path, the saddle between them wasn't located. They can differ in conformation or in bonding.", "No saddle was located between intermediate 1 and intermediate 2. But a chain of 35 DFT points joins them, in steps of at most 0.45 Å for an atom and 0.15 Å for a bond, and in r²SCAN+rVV10 its top lies at +0.10 eV, against +0.38 eV for saddle 2.", "A separate search over sites and conformers found no product of this equation alone that lies more than 0.05 eV below this path's."], "states": {"about": "All of these are r²SCAN+rVV10's, unless a key names another method. An atom's number is its place in the cell, and a bonded neighbour is any atom within about 1.3 times the sum of the covalent radii, which at a saddle can be a mere contact. Energies count from the surface before the step, with any arriving gas far away. An imaginary wavenumber is from DFT's curvature along a direction that the optimiser's model gave, so its size is a lower limit. Stiff vibrations are the harmonic ones above 1300 cm⁻¹, of the atoms around the reacting bonds alone. Bader's charges are left out where their basins were doubtful, and on a slab with covalent bonds between like atoms, where their signs can mislead. Löwdin's are on another scale, and are too positive by the electrons that their orbitals miss, as their mean shows. A slab's gap and edges are those of the whole thin slab at its k-points, surface states and underside included, so they aren't the material's own. Those points omit Γ, so they can overstate even the slab's gap, and serve only to compare states. Where a molecule has no bound empty level, its LUMO is a state of its box. The dipole is the whole cell's, and is positive where its positive end is on top.", "in_order": [{"state": "the surface before the step", "is": "a minimum", "lengths_Å": {"Si49–Ge52": 2.47}, "bonded_neighbours_Å": {"Si49": "F73 1.59, Si42 2.36, Ge41 2.39, Ge52 2.47", "Ge52": "F76 1.74, Ge44 2.44, Ge45 2.45, Si49 2.47"}, "loewdin_charges_e": {"Si49": 0.76, "Ge52": 0.58, "mean of all atoms": 0.04}, "gap_eV": {"r²SCAN+rVV10": 1.4, "HSE06-D3(BJ)": 1.82}, "band_edges_from_the_vacuum_eV": {"r²SCAN+rVV10": {"highest_filled": -7.02, "lowest_empty": -5.61}, "HSE06-D3(BJ)": {"highest_filled": -7.36, "lowest_empty": -5.54}}, "dipole_e_Å": -1.38}, {"state": "the arriving gas", "is": "a molecule of HF", "lengths_Å": {"F81–H82": 0.92}, "stiff_vibrations_per_cm": [4095], "bonded_neighbours_Å": {"F81": "H82 0.92", "H82": "F81 0.92"}, "loewdin_charges_e": {"F81": -0.46, "H82": 0.53, "mean of all atoms": 0.04}, "homo_lumo_gap_eV": {"r²SCAN+rVV10": 9.73, "HSE06-D3(BJ)": 10.74}}, {"state": "the adsorbed complex", "is": "a minimum off the path, the lowest that was found with the gas whole, which may lie at another site", "energy_eV": -0.58, "lengths_Å": {"F81–H82": 0.95, "H82–F74": 1.66, "F81–Si42": 2.98}, "stiff_vibrations_per_cm": [3574], "bonded_neighbours_Å": {"Si42": "Si49 2.35, Si37 2.36, Si34 2.37, Ge50 2.40", "F74": "Ge50 1.79", "F81": "H82 0.95", "H82": "F81 0.95"}, "loewdin_charges_e": {"Si42": 0.01, "F74": -0.46, "F81": -0.46, "H82": 0.49, "mean of all atoms": 0.04}, "gap_eV": {"r²SCAN+rVV10": 1.4, "HSE06-D3(BJ)": 1.82}, "dipole_e_Å": -1.27}, {"state": "the path's start", "is": "a minimum", "energy_eV": -0.47, "lengths_Å": {"Si49–F81": 3.1, "Ge52–H82": 2.66, "F81–H82": 0.94, "Si49–Ge52": 2.47}}, {"state": "saddle 1", "is": "a saddle", "energy_eV": 0.05, "lengths_Å": {"Si49–F81": 1.98, "Ge52–H82": 2.35, "F81–H82": 1.05, "Si49–Ge52": 2.57}, "angles_deg": {"H82–F81–Si49": 110, "Ge52–Si49–F81": 77, "F81–H82–Ge52": 109, "Si49–Ge52–H82": 62}, "imaginary_wavenumber_per_cm": 161, "stiff_vibrations_per_cm": [1332, 1966], "bonded_neighbours_Å": {"Si49": "F73 1.61, F81 1.98, Si42 2.35, Ge41 2.42, Ge52 2.57", "Ge52": "F76 1.89, Ge44 2.43, Ge45 2.45, Si49 2.57", "F81": "H82 1.05, Si49 1.98", "H82": "F81 1.05"}, "loewdin_charges_e": {"Si49": 0.91, "Ge52": 0.41, "F81": -0.39, "H82": 0.47, "mean of all atoms": 0.04}, "gap_eV": {"r²SCAN+rVV10": 1.38, "HSE06-D3(BJ)": 1.79}, "dipole_e_Å": -1.15}, {"state": "intermediate 1", "is": "a minimum", "energy_eV": -0.37, "lengths_Å": {"Si49–F81": 1.63, "Ge52–H82": 2.59, "F81–H82": 1.74, "Si49–Ge52": 2.93}, "other_bonds_since_the_reactants": "F76–H82 formed"}, {"state": "intermediate 2", "is": "a minimum", "energy_eV": -0.76, "lengths_Å": {"Si49–F81": 1.63, "Ge52–H82": 3.93, "F81–H82": 5.81, "Si49–Ge52": 3.89}, "stiff_vibrations_per_cm": [3467], "bonded_neighbours_Å": {"Si49": "F73 1.58, F81 1.63, Si42 2.34, Ge41 2.37", "Ge52": "Ge45 2.53, Ge44 2.54", "F81": "Si49 1.63", "H82": "F76 0.95"}, "loewdin_charges_e": {"Si49": 1.25, "Ge52": 0.33, "F81": -0.45, "H82": 0.49, "mean of all atoms": 0.04}, "gap_eV": {"r²SCAN+rVV10": 1.31, "HSE06-D3(BJ)": 1.78}, "dipole_e_Å": -0.99, "other_bonds_since_the_reactants": "F76–H82 formed, and Ge52–F76 parted"}, {"state": "saddle 2", "is": "a saddle", "energy_eV": 0.38, "lengths_Å": {"Si49–F81": 1.63, "Ge52–H82": 1.66, "F81–H82": 3.71, "Si49–Ge52": 3.8}, "angles_deg": {"H82–F81–Si49": 157, "Ge52–Si49–F81": 27, "F81–H82–Ge52": 32, "Si49–Ge52–H82": 145}, "imaginary_wavenumber_per_cm": 1241, "stiff_vibrations_per_cm": [1674], "bonded_neighbours_Å": {"Si49": "F73 1.58, F81 1.63, Si42 2.34, Ge41 2.37", "Ge52": "H82 1.66, F76 2.21, Ge44 2.45, Ge45 2.46", "F81": "Si49 1.63", "H82": "F76 1.26, Ge52 1.66"}, "loewdin_charges_e": {"Si49": 1.25, "Ge52": 0.36, "F81": -0.45, "H82": 0.27, "mean of all atoms": 0.04}, "gap_eV": {"r²SCAN+rVV10": 1.49, "HSE06-D3(BJ)": 1.91}, "dipole_e_Å": -1.13, "other_bonds_since_the_reactants": "F76–H82 formed"}, {"state": "the path's end", "is": "a minimum", "energy_eV": -1.78, "lengths_Å": {"Si49–F81": 1.6, "Ge52–H82": 1.52, "F81–H82": 2.53, "Si49–Ge52": 4.11}, "stiff_vibrations_per_cm": [2147], "bonded_neighbours_Å": {"Si49": "F73 1.59, F81 1.60, Si42 2.34, Ge41 2.37", "Ge52": "H82 1.52, F76 1.79, Ge44 2.43, Ge45 2.44", "F81": "Si49 1.60", "H82": "Ge52 1.52"}, "loewdin_charges_e": {"Si49": 1.28, "Ge52": 0.68, "F81": -0.46, "H82": 0.01, "mean of all atoms": 0.04}, "gap_eV": {"r²SCAN+rVV10": 1.49, "HSE06-D3(BJ)": 1.91}, "dipole_e_Å": -1.15}]}, "structures": {"about": "Positions in Å of the reacting groups and the atoms that hold them, with the vacuum along +z. The minima and saddles are r²SCAN+rVV10's. The slab is periodic in its plane, so two bonded atoms may be printed a cell apart.", "the path's start": "Ge41 4.20 4.11 13.94; Si42 6.97 6.86 13.87; Ge44 6.83 1.37 13.94; Ge45 9.67 4.23 13.88; Si49 6.02 5.10 15.12; Ge52 7.73 3.33 15.07; F73 5.58 5.48 16.60; F76 8.19 2.99 16.76; F81 8.36 5.50 17.11; H82 8.40 4.58 17.32", "saddle 1": "Ge41 4.24 4.12 13.96; Si42 6.97 6.86 13.84; Ge44 6.83 1.36 13.96; Ge45 9.66 4.22 13.85; Si49 5.91 5.31 15.25; Ge52 7.63 3.43 14.97; F73 4.84 6.15 16.12; F76 8.06 3.35 16.80; F81 6.86 5.31 16.98; H82 7.45 4.45 17.08", "saddle 2": "Ge41 4.16 4.10 13.93; Si42 6.97 6.91 13.80; Ge44 6.85 1.43 13.94; Ge45 9.63 4.21 13.85; Si49 5.65 5.51 15.13; Ge52 8.30 2.80 15.37; F73 4.88 6.34 16.23; F76 9.88 1.25 15.55; F81 6.66 4.53 15.95; H82 9.25 1.92 16.42", "the path's end": "Ge41 4.17 4.11 13.94; Si42 6.96 6.91 13.80; Ge44 6.84 1.39 13.94; Ge45 9.67 4.23 13.86; Si49 5.57 5.60 15.15; Ge52 8.44 2.66 15.26; F73 4.66 6.55 16.03; F76 9.71 1.40 15.35; F81 6.48 4.73 16.14; H82 8.20 2.97 16.72"}, "run_times": ["r²SCAN+rVV10 relaxation, with the learned potential PET-MAD choosing the steps, 9 runs (80 to 82 atoms): 42 to 146 s each on 16 vCPUs (AMD EPYC, AMD EPYC 9755, Intel Xeon, Intel Xeon Platinum 8488C).", "r²SCAN+rVV10 single point, with a search for lower electronic states, 16 runs (80 to 82 atoms): 64 to 335 s each on 16 vCPUs (AMD EPYC, AMD EPYC 9755, Intel Xeon, Intel Xeon 6975P-C).", "search for the step's paths with the learned potential PET-MAD and D3(BJ) (82 atoms): 3,938 s on 16 vCPUs (AMD EPYC).", "starts for a second search with the learned potential PET-MAD and D3(BJ) (82 atoms): 338 s on 8 vCPUs (AMD EPYC).", "searches for saddles and their ends with a learned potential, and not DFT (82 atoms): 60 s on one shared H100.", "r²SCAN+rVV10 relaxation of a molecule in the DFT code, with the learned potential PET-MAD choosing the steps (2 atoms): 11 s on 8 vCPUs (AMD EPYC).", "r²SCAN+rVV10 single point of a molecule in the DFT code, with a search for lower electronic states (2 atoms): 17 s on 8 vCPUs (AMD EPYC).", "r²SCAN+rVV10 search for saddles and their ends in the DFT code, with the learned potential PET-MAD choosing the steps (82 atoms): 472 s on 16 vCPUs (AMD EPYC).", "search for the lowest product with the learned potential PET-MAD and D3(BJ) (82 atoms): 223 s on 16 vCPUs (AMD EPYC).", "first guesses at the step's saddles with the learned potential PET-MAD and D3(BJ) (82 atoms): 256 s on 16 vCPUs (AMD EPYC).", "relaxations with a learned potential, and not DFT (82 atoms): 41 s on one shared H100.", "checks of the proposed structures with the learned potential PET-MAD and D3(BJ) (82 atoms): 14 s on 8 vCPUs (AMD EPYC).", "rev-vdW-DF2 single point of a molecule in the DFT code, with a search for lower electronic states (2 atoms): 9 s on 8 vCPUs (AMD EPYC).", "RPBE single point of a molecule in the DFT code, with a search for lower electronic states (2 atoms): 6 s on 8 vCPUs (AMD EPYC).", "HSE06-D3(BJ) single point of a molecule in the DFT code, with a search for lower electronic states (2 atoms): 12 s on 8 vCPUs (AMD EPYC).", "ωB97M-V single point of a molecule in the DFT code, with a search for lower electronic states (2 atoms): 30 s on 8 vCPUs (AMD EPYC).", "rev-vdW-DF2 single point, with a search for lower electronic states (80 atoms): 61 s on 16 vCPUs (AMD EPYC).", "RPBE single point, with a search for lower electronic states (80 atoms): 67 s on 16 vCPUs (AMD EPYC).", "HSE06-D3(BJ) single point, with a search for lower electronic states (80 atoms): 24 s on one H200.", "ωB97M-V single point, with a search for lower electronic states (80 atoms): 57 s on one H200.", "rev-vdW-DF2 single points on 3 structures in the DFT code, with a search for lower electronic states (82 atoms): 360 s on 16 vCPUs (AMD EPYC 9755).", "RPBE single points on 3 structures in the DFT code, with a search for lower electronic states (82 atoms): 332 s on 16 vCPUs (AMD EPYC 9755).", "HSE06-D3(BJ) single points on 3 structures in the DFT code, with a search for lower electronic states (82 atoms): 60 s on one H100.", "ωB97M-V single points on 3 structures in the DFT code, with a search for lower electronic states (82 atoms): 175 s on one H100.", "r²SCAN+rVV10 force constants by finite differences in the DFT code, 7 runs (80 to 82 atoms): 634 to 1,543 s each on 16 vCPUs (AMD EPYC, AMD EPYC 9755, Intel Xeon).", "r²SCAN+rVV10 force constants by finite differences in the DFT code (2 atoms): 25 s on 8 vCPUs (AMD EPYC).", "r²SCAN+rVV10 search for a saddle and its ends in the DFT code, with the learned potential PET-MAD choosing the steps, 2 runs (82 atoms): 781 to 1,068 s each on 16 vCPUs (AMD EPYC 9755).", "r²SCAN+rVV10 chain of points between two minima in the DFT code, with the learned potential PET-MAD choosing the steps (82 atoms): 1,165 s on 16 vCPUs (AMD EPYC 9755).", "rev-vdW-DF2 single points on 5 structures in the DFT code, with a search for lower electronic states (82 atoms): 815 s on 16 vCPUs (AMD EPYC 9755).", "RPBE single points on 5 structures in the DFT code, with a search for lower electronic states (82 atoms): 602 s on 16 vCPUs (AMD EPYC 9755).", "HSE06-D3(BJ) single points on 5 structures in the DFT code, with a search for lower electronic states (82 atoms): 99 s on one H100.", "ωB97M-V single points on 5 structures in the DFT code, with a search for lower electronic states (82 atoms): 283 s on one H100."]}